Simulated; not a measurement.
{"material": "amorphous Al₀.₆Ge₀.₄O₁.₇ on GaN", "family": "amorphous insulators on GaN and silicon carbide", "design": {"channel": "GaN", "host": "Al", "guest": "Ge", "share": 0.4, "nitrogen": 0}, "what": "one periodic stack of amorphous Al₀.₆Ge₀.₄O₁.₇ and GaN(0001), with two interfaces", "formula": "Al28Ga120Ge19H18N120O89", "method": "Quenched from the melt with the learned potential PET-MAD, and partly relaxed in r²SCAN with the channel's inner planes held. The barriers use this stack's line-up, HSE06 edges for the channel, and dielectric-dependent PBE0 edges for the vibrating glass. The channel is two mirrored halves, whose backs are capped with hydrogen and face each other across a gap.", "check_against_measurements": {"summary": "Barriers for holes were compared with 18 photoemission values from three groups, mostly of simple oxides on GaN. A change of insulator within one group's values was 0.63 eV off, against 1.03 eV for predicting no change, but among the metal oxides alone it was hardly better than predicting no change. Barriers for electrons failed the same check (1.6 eV off, no better than no change), and oxynitrides, the interface's own dipole and the other properties are unchecked.", "properties": {"barrier for holes": {"bar": "missed, with an error in a change of 0.63 eV, where 0.5 was allowed and predicting no change gives 1.03", "least_change_taken_as_resolved": "0.65 eV"}}, "failed": {"barrier for electrons": "an error in a change of 1.63 eV, against a bar of 0.50 and 1.60 for predicting no change"}}, "known_limit": "Against 12 measured cases on GaN and SiC, ten of this method's conduction edges were within about 0.8 eV, as often high as low. MgO's was about 3 eV too low, and that of an oxide of Al and Ti 1.5 eV too high. So a change in the barrier for electrons between insulators was no better than predicting none.", "caveats": ["By our own rule, a cell is partly crystallised if its cations' strongest Bragg peak is over half a perfect crystal's. Glassy ones have 0.15 to 0.4 of it, and some lie between.", "The hybrid's gaps of these glasses can miss those of real films by about 2 eV either way. Silica's is 9.9 eV against a measured 8.9 (Afanas'ev and Stesmans, 2000), and MgO's barriers on GaN are 2.3 eV for holes and 0.1 for electrons, against a measured 1.2 and 2.8 (Supardan and colleagues, 2019)."], "against_photoemission": "This very pair wasn't compared. In the check's Al₂O₃ on GaN, the insulator's conduction edge over the channel's valence edge is 0.13 eV above the median of 3 series of measurements (whose values span 0.8 eV), and the barrier for holes is within 0.1 eV of the median of 2 series of measurements (whose values span 0.8 eV). In the check's Al₀.₆₄Ti₀.₃₆O₁.₆₈ on GaN, the insulator's conduction edge over the channel's valence edge is 1.55 eV above one group's measured value, and the barrier for holes is 0.66 eV above one group's measured value. This design may miss by another amount.", "quench_ps": 13.8, "partly_crystallised": false, "strongest_bragg_peak_of_the_cations": 0.329, "barriers_ev": {"electrons": 1.562, "holes": 2.055}, "r2scan_gap_at_one_k_point_ev": 2.316, "largest_force_left_ev_angstrom": 0.048, "structure_from_learned_potential": {"lattice_angstrom": [[9.567, 5.524, 0.0], [-9.567, 5.524, 0.0], [0.0, 0.0, 46.726]], "sites_fractional": [["Ga", 0.0099, 0.5084, 0.6018], ["Ga", 0.1696, 0.8408, 0.6001], ["Ga", 0.0014, 0.0087, 0.6001], ["Ga", 0.1718, 0.3382, 0.5998], ["Ga", 0.3453, 0.6756, 0.6019], ["Ga", 0.3301, 0.1615, 0.6023], ["Ga", 0.5015, 0.4986, 0.5994], ["Ga", 0.668, 0.8395, 0.5998], ["Ga", 0.5063, 0.0076, 0.599], ["Ga", 0.6701, 0.3354, 0.5984], ["Ga", 0.8368, 0.6746, 0.6013], ["Ga", 0.8376, 0.1716, 0.6004], ["N", 0.1754, 0.6741, 0.5873], ["N", 0.3355, 0.0016, 0.5857], ["N", 0.1693, 0.1689, 0.5865], ["N", 0.3388, 0.5061, 0.5861], ["N", 0.503, 0.8398, 0.586], ["N", 0.4981, 0.3291, 0.5869], ["N", 0.667, 0.6697, 0.587], ["N", 0.8366, 0.0058, 0.5865], ["N", 0.6763, 0.1736, 0.5852], ["N", 0.8406, 0.508, 0.5876], ["N", 0.9995, 0.8408, 0.5866], ["N", 0.0035, 0.3389, 0.5874], ["Ga", 0.1684, 0.6678, 0.5455], ["Ga", 0.3334, 0.0002, 0.5447], ["Ga", 0.1675, 0.1668, 0.5451], ["Ga", 0.334, 0.5012, 0.5449], ["Ga", 0.4994, 0.8335, 0.5448], ["Ga", 0.4987, 0.3318, 0.545], ["Ga", 0.6667, 0.6671, 0.5451], ["Ga", 0.834, 0.0009, 0.5448], ["Ga", 0.6682, 0.1673, 0.5442], ["Ga", 0.8353, 0.5017, 0.5454], ["Ga", 0.9997, 0.8343, 0.5449], ["Ga", 0.0004, 0.3343, 0.5454], ["N", 0.0, 0.5, 0.5312], ["N", 0.1667, 0.8333, 0.5312], ["N", 0.0, 0.0, 0.5312], ["N", 0.1667, 0.3333, 0.5312], ["N", 0.3333, 0.6667, 0.5312], ["N", 0.3333, 0.1667, 0.5312], ["N", 0.5, 0.5, 0.5312], ["N", 0.6667, 0.8333, 0.5312], ["N", 0.5, 0.0, 0.5312], ["N", 0.6667, 0.3333, 0.5312], ["N", 0.8333, 0.6667, 0.5312], ["N", 0.8333, 0.1667, 0.5312], ["Ga", 0.0, 0.5, 0.4893], ["Ga", 0.1667, 0.8333, 0.4893], ["Ga", 0.0, 0.0, 0.4893], ["Ga", 0.1667, 0.3333, 0.4893], ["Ga", 0.3333, 0.6667, 0.4893], ["Ga", 0.3333, 0.1667, 0.4893], ["Ga", 0.5, 0.5, 0.4893], ["Ga", 0.6667, 0.8333, 0.4893], ["Ga", 0.5, 0.0, 0.4893], ["Ga", 0.6667, 0.3333, 0.4893], ["Ga", 0.8333, 0.6667, 0.4893], ["Ga", 0.8333, 0.1667, 0.4893], ["N", 0.1667, 0.6667, 0.4756], ["N", 0.3333, 1.0, 0.4756], ["N", 0.1667, 0.1667, 0.4756], ["N", 0.3333, 0.5, 0.4756], ["N", 0.5, 0.8333, 0.4756], ["N", 0.5, 0.3333, 0.4756], ["N", 0.6667, 0.6667, 0.4756], ["N", 0.8333, 1.0, 0.4756], ["N", 0.6667, 0.1667, 0.4756], ["N", 0.8333, 0.5, 0.4756], ["N", 0.0, 0.8333, 0.4756], ["N", 1.0, 0.3333, 0.4756], ["Ga", 0.1667, 0.6667, 0.4337], ["Ga", 0.3333, 1.0, 0.4337], ["Ga", 0.1667, 0.1667, 0.4337], ["Ga", 0.3333, 0.5, 0.4337], ["Ga", 0.5, 0.8333, 0.4337], ["Ga", 0.5, 0.3333, 0.4337], ["Ga", 0.6667, 0.6667, 0.4337], ["Ga", 0.8333, 1.0, 0.4337], ["Ga", 0.6667, 0.1667, 0.4337], ["Ga", 0.8333, 0.5, 0.4337], ["Ga", 0.0, 0.8333, 0.4337], ["Ga", 1.0, 0.3333, 0.4337], ["N", 0.0, 0.5, 0.42], ["N", 0.1667, 0.8333, 0.42], ["N", 0.0, 0.0, 0.42], ["N", 0.1667, 0.3333, 0.42], ["N", 0.3333, 0.6667, 0.42], ["N", 0.3333, 0.1667, 0.42], ["N", 0.5, 0.5, 0.42], ["N", 0.6667, 0.8333, 0.42], ["N", 0.5, 0.0, 0.42], ["N", 0.6667, 0.3333, 0.42], ["N", 0.8333, 0.6667, 0.42], ["N", 0.8333, 0.1667, 0.42], ["Ga", 0.0, 0.5, 0.3781], ["Ga", 0.1667, 0.8333, 0.3781], ["Ga", 0.0, 0.0, 0.3781], ["Ga", 0.1667, 0.3333, 0.3781], ["Ga", 0.3333, 0.6667, 0.3781], ["Ga", 0.3333, 0.1667, 0.3781], ["Ga", 0.5, 0.5, 0.3781], ["Ga", 0.6667, 0.8333, 0.3781], ["Ga", 0.5, 0.0, 0.3781], ["Ga", 0.6667, 0.3333, 0.3781], ["Ga", 0.8333, 0.6667, 0.3781], ["Ga", 0.8333, 0.1667, 0.3781], ["N", 0.1667, 0.6667, 0.3644], ["N", 0.3333, 1.0, 0.3644], ["N", 0.1667, 0.1667, 0.3644], ["N", 0.3333, 0.5, 0.3644], ["N", 0.5, 0.8333, 0.3644], ["N", 0.5, 0.3333, 0.3644], ["N", 0.6667, 0.6667, 0.3644], ["N", 0.8333, 1.0, 0.3644], ["N", 0.6667, 0.1667, 0.3644], ["N", 0.8333, 0.5, 0.3644], ["N", 0.0, 0.8333, 0.3644], ["N", 1.0, 0.3333, 0.3644], ["H", 0.3333, 1.0, 0.3426], ["H", 0.1667, 0.1667, 0.3426], ["H", 0.3333, 0.5, 0.3426], ["H", 0.5, 0.8333, 0.3426], ["H", 0.6667, 0.6667, 0.3426], ["H", 0.6667, 0.1667, 0.3426], ["H", 0.8333, 0.5, 0.3426], ["H", 0.0, 0.8333, 0.3426], ["H", 1.0, 0.3333, 0.3426], ["Ga", 0.0026, 0.5012, 0.9991], ["Ga", 0.1745, 0.8409, 0.9996], ["Ga", 0.9948, 0.997, 0.9992], ["Ga", 0.1599, 0.3257, 0.9981], ["Ga", 0.3342, 0.6644, 0.0], ["Ga", 0.3363, 0.1683, 0.0013], ["Ga", 0.5045, 0.5006, 0.0033], ["Ga", 0.6625, 0.8274, 0.0003], ["Ga", 0.5146, 0.0027, 0.9984], ["Ga", 0.6717, 0.3346, 0.0043], ["Ga", 0.8402, 0.6646, 0.0007], ["Ga", 0.8318, 0.1609, 0.9976], ["N", 0.1692, 0.6703, 0.0122], ["N", 0.3429, 0.0044, 0.0127], ["N", 0.165, 0.1636, 0.0125], ["N", 0.3314, 0.4973, 0.0136], ["N", 0.4977, 0.8314, 0.014], ["N", 0.5013, 0.3304, 0.0157], ["N", 0.6743, 0.6673, 0.014], ["N", 0.8288, 0.9936, 0.0135], ["N", 0.6697, 0.1679, 0.0162], ["N", 0.8404, 0.5024, 0.0153], ["N", 0.0048, 0.8362, 0.0135], ["N", 0.0009, 0.3358, 0.0131], ["Ga", 0.1667, 0.667, 0.0549], ["Ga", 0.3357, 0.0008, 0.055], ["Ga", 0.166, 0.1665, 0.0551], ["Ga", 0.3322, 0.4995, 0.0554], ["Ga", 0.4997, 0.8337, 0.0555], ["Ga", 0.5001, 0.3323, 0.0567], ["Ga", 0.6686, 0.6677, 0.0557], ["Ga", 0.8326, 0.9997, 0.0551], ["Ga", 0.667, 0.1659, 0.0564], ["Ga", 0.835, 0.5008, 0.0564], ["Ga", 0.0007, 0.8341, 0.0553], ["Ga", 0.9995, 0.3333, 0.0548], ["N", 0.0, 0.5, 0.0693], ["N", 0.1667, 0.8333, 0.0693], ["N", 0.0, 0.0, 0.0693], ["N", 0.1667, 0.3333, 0.0693], ["N", 0.3333, 0.6667, 0.0693], ["N", 0.3333, 0.1667, 0.0693], ["N", 0.5, 0.5, 0.0693], ["N", 0.6667, 0.8333, 0.0693], ["N", 0.5, 0.0, 0.0693], ["N", 0.6667, 0.3333, 0.0693], ["N", 0.8333, 0.6667, 0.0693], ["N", 0.8333, 0.1667, 0.0693], ["Ga", 0.0, 0.5, 0.1112], ["Ga", 0.1667, 0.8333, 0.1112], ["Ga", 0.0, 0.0, 0.1112], ["Ga", 0.1667, 0.3333, 0.1112], ["Ga", 0.3333, 0.6667, 0.1112], ["Ga", 0.3333, 0.1667, 0.1112], ["Ga", 0.5, 0.5, 0.1112], ["Ga", 0.6667, 0.8333, 0.1112], ["Ga", 0.5, 0.0, 0.1112], ["Ga", 0.6667, 0.3333, 0.1112], ["Ga", 0.8333, 0.6667, 0.1112], ["Ga", 0.8333, 0.1667, 0.1112], ["N", 0.1667, 0.6667, 0.1249], ["N", 0.3333, 1.0, 0.1249], ["N", 0.1667, 0.1667, 0.1249], ["N", 0.3333, 0.5, 0.1249], ["N", 0.5, 0.8333, 0.1249], ["N", 0.5, 0.3333, 0.1249], ["N", 0.6667, 0.6667, 0.1249], ["N", 0.8333, 1.0, 0.1249], ["N", 0.6667, 0.1667, 0.1249], ["N", 0.8333, 0.5, 0.1249], ["N", 0.0, 0.8333, 0.1249], ["N", 1.0, 0.3333, 0.1249], ["Ga", 0.1667, 0.6667, 0.1667], ["Ga", 0.3333, 1.0, 0.1667], ["Ga", 0.1667, 0.1667, 0.1667], ["Ga", 0.3333, 0.5, 0.1667], ["Ga", 0.5, 0.8333, 0.1667], ["Ga", 0.5, 0.3333, 0.1667], ["Ga", 0.6667, 0.6667, 0.1667], ["Ga", 0.8333, 1.0, 0.1667], ["Ga", 0.6667, 0.1667, 0.1667], ["Ga", 0.8333, 0.5, 0.1667], ["Ga", 0.0, 0.8333, 0.1667], ["Ga", 1.0, 0.3333, 0.1667], ["N", 0.0, 0.5, 0.1804], ["N", 0.1667, 0.8333, 0.1804], ["N", 0.0, 0.0, 0.1804], ["N", 0.1667, 0.3333, 0.1804], ["N", 0.3333, 0.6667, 0.1804], ["N", 0.3333, 0.1667, 0.1804], ["N", 0.5, 0.5, 0.1804], ["N", 0.6667, 0.8333, 0.1804], ["N", 0.5, 0.0, 0.1804], ["N", 0.6667, 0.3333, 0.1804], ["N", 0.8333, 0.6667, 0.1804], ["N", 0.8333, 0.1667, 0.1804], ["Ga", 0.0, 0.5, 0.2223], ["Ga", 0.1667, 0.8333, 0.2223], ["Ga", 0.0, 0.0, 0.2223], ["Ga", 0.1667, 0.3333, 0.2223], ["Ga", 0.3333, 0.6667, 0.2223], ["Ga", 0.3333, 0.1667, 0.2223], ["Ga", 0.5, 0.5, 0.2223], ["Ga", 0.6667, 0.8333, 0.2223], ["Ga", 0.5, 0.0, 0.2223], ["Ga", 0.6667, 0.3333, 0.2223], ["Ga", 0.8333, 0.6667, 0.2223], ["Ga", 0.8333, 0.1667, 0.2223], ["N", 0.1667, 0.6667, 0.236], ["N", 0.3333, 1.0, 0.236], ["N", 0.1667, 0.1667, 0.236], ["N", 0.3333, 0.5, 0.236], ["N", 0.5, 0.8333, 0.236], ["N", 0.5, 0.3333, 0.236], ["N", 0.6667, 0.6667, 0.236], ["N", 0.8333, 1.0, 0.236], ["N", 0.6667, 0.1667, 0.236], ["N", 0.8333, 0.5, 0.236], ["N", 0.0, 0.8333, 0.236], ["N", 1.0, 0.3333, 0.236], ["H", 0.3333, 1.0, 0.2579], ["H", 0.1667, 0.1667, 0.2579], ["H", 0.3333, 0.5, 0.2579], ["H", 0.5, 0.8333, 0.2579], ["H", 0.6667, 0.6667, 0.2579], ["H", 0.6667, 0.1667, 0.2579], ["H", 0.8333, 0.5, 0.2579], ["H", 0.0, 0.8333, 0.2579], ["H", 1.0, 0.3333, 0.2579], ["Ge", 0.1107, 0.2795, 0.8903], ["Al", 0.3369, 0.6721, 0.778], ["O", 0.6518, 0.5518, 0.8099], ["O", 0.0593, 0.716, 0.7382], ["O", 0.4703, 0.8285, 0.687], ["O", 0.7594, 0.2596, 0.7816], ["Al", 0.4674, 0.8315, 0.7241], ["Al", 0.7426, 0.4073, 0.7074], ["O", 0.7031, 0.7, 0.8951], ["O", 0.7821, 0.0017, 0.9211], ["O", 0.1636, 0.1721, 0.7805], ["O", 0.3795, 0.9306, 0.8559], ["O", 0.8704, 0.9706, 0.7541], ["O", 0.0781, 0.8092, 0.6375], ["Al", 0.692, 0.8627, 0.8951], ["O", 0.2286, 0.3766, 0.9586], ["Al", 0.6857, 0.2059, 0.6578], ["Ge", 0.3453, 0.0212, 0.9407], ["O", 0.728, 0.3503, 0.9664], ["O", 0.2505, 0.3174, 0.8687], ["O", 0.1716, 0.489, 0.8465], ["Al", 0.8264, 0.2927, 0.885], ["Al", 0.3297, 0.2141, 0.7998], ["O", 0.5906, 0.2929, 0.7267], ["O", 0.6877, 0.9551, 0.8606], ["O", 0.9826, 0.256, 0.7615], ["O", 0.7238, 0.3592, 0.8313], ["O", 0.1767, 0.8884, 0.9603], ["O", 0.9632, 0.9432, 0.9581], ["O", 0.1973, 0.709, 0.889], ["O", 0.2707, 0.0471, 0.8169], ["O", 0.5171, 0.8135, 0.9081], ["O", 0.8553, 0.4614, 0.7387], ["O", 0.4969, 0.4597, 0.6401], ["Al", 0.8424, 0.719, 0.8066], ["O", 0.4583, 0.6148, 0.8401], ["Al", 0.6594, 0.4835, 0.6524], ["O", 0.5388, 0.0738, 0.6353], ["O", 0.9733, 0.8438, 0.6864], ["O", 0.8827, 0.9279, 0.8803], ["Al", 0.1171, 0.9676, 0.6582], ["O", 0.2474, 0.3449, 0.7366], ["Al", 0.8776, 0.0478, 0.8563], ["O", 0.0604, 0.5421, 0.6403], ["Ge", 0.0359, 0.0003, 0.7656], ["O", 0.9399, 0.2153, 0.875], ["O", 0.3282, 0.8002, 0.7981], ["O", 0.789, 0.6529, 0.6399], ["Al", 0.349, 0.4734, 0.6522], ["O", 0.0242, 0.5015, 0.9578], ["O", 0.2161, 0.4935, 0.7855], ["O", 0.3285, 0.1761, 0.9596], ["O", 0.1982, 0.3438, 0.6375], ["O", 0.062, 0.2166, 0.689], ["Ge", 0.1741, 0.3757, 0.706], ["O", 0.5693, 0.4404, 0.8674], ["O", 0.9089, 0.6157, 0.7922], ["Al", 0.1097, 0.8617, 0.7109], ["Al", 0.1721, 0.4947, 0.9436], ["Al", 0.0051, 0.8153, 0.9447], ["O", 0.3122, 0.695, 0.74], ["O", 0.7454, 0.1496, 0.73], ["Al", 0.3857, 0.0102, 0.6593], ["O", 0.43, 0.4178, 0.9134], ["O", 0.983, 0.766, 0.9093], ["Ge", 0.6313, 0.2416, 0.8033], ["Ge", 0.1138, 0.5458, 0.8753], ["O", 0.0054, 0.8896, 0.7968], ["Al", 0.5653, 0.6514, 0.8104], ["Al", 0.1467, 0.6271, 0.7229], ["Ge", 0.9289, 0.117, 0.6643], ["O", 0.2678, 0.9837, 0.908], ["O", 0.609, 0.7899, 0.9629], ["Al", 0.0951, 0.9817, 0.8295], ["O", 0.8313, 0.3033, 0.9232], ["Ge", 0.3785, 0.356, 0.9469], ["O", 0.6777, 0.3473, 0.6381], ["Al", 0.6096, 0.5106, 0.902], ["Ge", 0.8945, 0.7757, 0.8797], ["Ge", 0.4824, 0.8039, 0.9439], ["Ge", 0.681, 0.1999, 0.9436], ["Al", 0.3658, 0.9461, 0.8174], ["O", 0.81, 0.0018, 0.6889], ["O", 0.4138, 0.6495, 0.6387], ["O", 0.3161, 0.8345, 0.6415], ["O", 0.8385, 0.1793, 0.6417], ["Ge", 0.1582, 0.3352, 0.7682], ["O", 0.1234, 0.9786, 0.7382], ["O", 0.1436, 0.4464, 0.9062], ["O", 0.0907, 0.1639, 0.9174], ["O", 0.8396, 0.6714, 0.8466], ["Ge", 0.8935, 0.622, 0.7559], ["O", 0.684, 0.0806, 0.9677], ["Al", 0.7866, 0.0138, 0.7253], ["O", 0.7392, 0.4877, 0.9167], ["O", 0.1394, 0.7087, 0.6912], ["Ge", 0.5712, 0.1318, 0.7203], ["O", 0.3207, 0.4923, 0.6876], ["O", 0.7829, 0.6914, 0.7503], ["O", 0.0143, 0.079, 0.8345], ["O", 0.4573, 0.9766, 0.7363], ["O", 0.6603, 0.1747, 0.8765], ["O", 0.2387, 0.9715, 0.6849], ["O", 0.9353, 0.467, 0.8749], ["O", 0.422, 0.9198, 0.9595], ["Ge", 0.5543, 0.7796, 0.6625], ["O", 0.5229, 0.4736, 0.966], ["Ge", 0.6884, 0.4882, 0.8412], ["Al", 0.5711, 0.0271, 0.8569], ["O", 0.7895, 0.3157, 0.6852], ["Al", 0.696, 0.7871, 0.7627], ["O", 0.6318, 0.8564, 0.7357], ["O", 0.0755, 0.4492, 0.719], ["O", 0.733, 0.5368, 0.6876], ["O", 0.3216, 0.6509, 0.9571], ["O", 0.335, 0.3612, 0.8141], ["Al", 0.85, 0.489, 0.9425], ["Al", 0.8594, 0.3016, 0.7516], ["Al", 0.8019, 0.7196, 0.6766], ["O", 0.287, 0.0865, 0.6391], ["O", 0.6729, 0.8901, 0.6371], ["O", 0.8968, 0.6548, 0.9629], ["O", 0.5051, 0.6803, 0.7777], ["O", 0.7363, 0.7988, 0.8013], ["O", 0.6398, 0.7071, 0.6805], ["O", 0.5349, 0.1079, 0.6833], ["O", 0.5184, 0.1526, 0.9302], ["Al", 0.229, 0.8746, 0.8787], ["O", 0.4924, 0.2503, 0.7888], ["O", 0.5534, 0.0706, 0.8194], ["Ge", 0.1496, 0.7092, 0.6541], ["Ge", 0.3092, 0.4503, 0.8418], ["Ge", 0.9368, 0.0717, 0.939], ["O", 0.0016, 0.0289, 0.6425], ["O", 0.0863, 0.875, 0.8589], ["O", 0.9667, 0.1799, 0.9685]]}, "structure_after_r2scan": {"lattice_angstrom": [[9.567, 5.524, 0.0], [-9.567, 5.524, 0.0], [0.0, 0.0, 46.726]], "sites_fractional": [["Ga", 0.0078, 0.5057, 0.6017], ["Ga", 0.1679, 0.8378, 0.6001], ["Ga", 0.9995, 0.006, 0.6001], ["Ga", 0.1703, 0.3361, 0.5996], ["Ga", 0.344, 0.6728, 0.6019], ["Ga", 0.3282, 0.1587, 0.6019], ["Ga", 0.5006, 0.4964, 0.5992], ["Ga", 0.6665, 0.8374, 0.6], ["Ga", 0.5041, 0.0051, 0.5988], ["Ga", 0.6686, 0.3326, 0.5983], ["Ga", 0.8351, 0.6715, 0.6014], ["Ga", 0.836, 0.1693, 0.6006], ["N", 0.1741, 0.6716, 0.5874], ["N", 0.3338, 0.999, 0.5856], ["N", 0.1675, 0.1667, 0.5865], ["N", 0.3381, 0.5042, 0.586], ["N", 0.5016, 0.8374, 0.5862], ["N", 0.497, 0.327, 0.5868], ["N", 0.6661, 0.6681, 0.5872], ["N", 0.8348, 0.0038, 0.5867], ["N", 0.6747, 0.1712, 0.5853], ["N", 0.8389, 0.5055, 0.5876], ["N", 0.9978, 0.8383, 0.5866], ["N", 0.0017, 0.3366, 0.5874], ["Ga", 0.1683, 0.6675, 0.5455], ["Ga", 0.3331, 0.9999, 0.5447], ["Ga", 0.1672, 0.1665, 0.545], ["Ga", 0.334, 0.501, 0.5448], ["Ga", 0.4993, 0.8332, 0.5448], ["Ga", 0.4986, 0.3316, 0.5449], ["Ga", 0.6667, 0.667, 0.5452], ["Ga", 0.8338, 0.0007, 0.5449], ["Ga", 0.6681, 0.1672, 0.5442], ["Ga", 0.8351, 0.5015, 0.5454], ["Ga", 0.9994, 0.834, 0.545], ["Ga", 1.0, 0.334, 0.5454], ["N", 0.0, 0.5, 0.5312], ["N", 0.1667, 0.8333, 0.5312], ["N", 0.0, 0.0, 0.5312], ["N", 0.1667, 0.3333, 0.5312], ["N", 0.3333, 0.6667, 0.5312], ["N", 0.3333, 0.1667, 0.5312], ["N", 0.5, 0.5, 0.5312], ["N", 0.6667, 0.8333, 0.5312], ["N", 0.5, 0.0, 0.5312], ["N", 0.6667, 0.3333, 0.5312], ["N", 0.8333, 0.6667, 0.5312], ["N", 0.8333, 0.1667, 0.5312], ["Ga", 0.0, 0.5, 0.4893], ["Ga", 0.1667, 0.8333, 0.4893], ["Ga", 0.0, 0.0, 0.4893], ["Ga", 0.1667, 0.3333, 0.4893], ["Ga", 0.3333, 0.6667, 0.4893], ["Ga", 0.3333, 0.1667, 0.4893], ["Ga", 0.5, 0.5, 0.4893], ["Ga", 0.6667, 0.8333, 0.4893], ["Ga", 0.5, 0.0, 0.4893], ["Ga", 0.6667, 0.3333, 0.4893], ["Ga", 0.8333, 0.6667, 0.4893], ["Ga", 0.8333, 0.1667, 0.4893], ["N", 0.1667, 0.6667, 0.4756], ["N", 0.3333, 1.0, 0.4756], ["N", 0.1667, 0.1667, 0.4756], ["N", 0.3333, 0.5, 0.4756], ["N", 0.5, 0.8333, 0.4756], ["N", 0.5, 0.3333, 0.4756], ["N", 0.6667, 0.6667, 0.4756], ["N", 0.8333, 1.0, 0.4756], ["N", 0.6667, 0.1667, 0.4756], ["N", 0.8333, 0.5, 0.4756], ["N", 0.0, 0.8333, 0.4756], ["N", 1.0, 0.3333, 0.4756], ["Ga", 0.1667, 0.6667, 0.4337], ["Ga", 0.3333, 1.0, 0.4337], ["Ga", 0.1667, 0.1667, 0.4337], ["Ga", 0.3333, 0.5, 0.4337], ["Ga", 0.5, 0.8333, 0.4337], ["Ga", 0.5, 0.3333, 0.4337], ["Ga", 0.6667, 0.6667, 0.4337], ["Ga", 0.8333, 1.0, 0.4337], ["Ga", 0.6667, 0.1667, 0.4337], ["Ga", 0.8333, 0.5, 0.4337], ["Ga", 0.0, 0.8333, 0.4337], ["Ga", 1.0, 0.3333, 0.4337], ["N", 0.0, 0.5, 0.42], ["N", 0.1667, 0.8333, 0.42], ["N", 0.0, 0.0, 0.42], ["N", 0.1667, 0.3333, 0.42], ["N", 0.3333, 0.6667, 0.42], ["N", 0.3333, 0.1667, 0.42], ["N", 0.5, 0.5, 0.42], ["N", 0.6667, 0.8333, 0.42], ["N", 0.5, 0.0, 0.42], ["N", 0.6667, 0.3333, 0.42], ["N", 0.8333, 0.6667, 0.42], ["N", 0.8333, 0.1667, 0.42], ["Ga", 0.0, 0.5, 0.3781], ["Ga", 0.1667, 0.8333, 0.3781], ["Ga", 0.0, 0.0, 0.3781], ["Ga", 0.1667, 0.3333, 0.3781], ["Ga", 0.3333, 0.6667, 0.3781], ["Ga", 0.3333, 0.1667, 0.3781], ["Ga", 0.5, 0.5, 0.3781], ["Ga", 0.6667, 0.8333, 0.3781], ["Ga", 0.5, 0.0, 0.3781], ["Ga", 0.6667, 0.3333, 0.3781], ["Ga", 0.8333, 0.6667, 0.3781], ["Ga", 0.8333, 0.1667, 0.3781], ["N", 0.1667, 0.6667, 0.3644], ["N", 0.3333, 1.0, 0.3644], ["N", 0.1667, 0.1667, 0.3644], ["N", 0.3333, 0.5, 0.3644], ["N", 0.5, 0.8333, 0.3644], ["N", 0.5, 0.3333, 0.3644], ["N", 0.6667, 0.6667, 0.3644], ["N", 0.8333, 1.0, 0.3644], ["N", 0.6667, 0.1667, 0.3644], ["N", 0.8333, 0.5, 0.3644], ["N", 0.0, 0.8333, 0.3644], ["N", 1.0, 0.3333, 0.3644], ["H", 0.3333, 1.0, 0.3426], ["H", 0.1667, 0.1667, 0.3426], ["H", 0.3333, 0.5, 0.3426], ["H", 0.5, 0.8333, 0.3426], ["H", 0.6667, 0.6667, 0.3426], ["H", 0.6667, 0.1667, 0.3426], ["H", 0.8333, 0.5, 0.3426], ["H", 0.0, 0.8333, 0.3426], ["H", 1.0, 0.3333, 0.3426], ["Ga", 0.9974, 0.4977, 0.9989], ["Ga", 0.17, 0.8378, 0.9997], ["Ga", 0.9903, 0.994, 0.9993], ["Ga", 0.1583, 0.3256, 0.9989], ["Ga", 0.3294, 0.6611, 0.9997], ["Ga", 0.3315, 0.1655, 0.0011], ["Ga", 0.5006, 0.4978, 0.0027], ["Ga", 0.6566, 0.8237, 0.9999], ["Ga", 0.5113, 0.9999, 0.9982], ["Ga", 0.6678, 0.3317, 0.0044], ["Ga", 0.8362, 0.6623, 0.001], ["Ga", 0.8258, 0.1573, 0.9974], ["N", 0.1648, 0.667, 0.0121], ["N", 0.3397, 0.0021, 0.0123], ["N", 0.1605, 0.1612, 0.0126], ["N", 0.3291, 0.4959, 0.0137], ["N", 0.4929, 0.8285, 0.0139], ["N", 0.4975, 0.3278, 0.0155], ["N", 0.67, 0.6644, 0.0138], ["N", 0.824, 0.9904, 0.0133], ["N", 0.6672, 0.1661, 0.0163], ["N", 0.8366, 0.4998, 0.0153], ["N", 0.0013, 0.8339, 0.0137], ["N", 0.9974, 0.3328, 0.013], ["Ga", 0.1662, 0.6665, 0.0549], ["Ga", 0.3356, 0.0006, 0.0549], ["Ga", 0.1654, 0.1662, 0.0552], ["Ga", 0.3321, 0.4996, 0.0555], ["Ga", 0.499, 0.8334, 0.0555], ["Ga", 0.4996, 0.3322, 0.0566], ["Ga", 0.6679, 0.6673, 0.0557], ["Ga", 0.8318, 0.9992, 0.055], ["Ga", 0.6669, 0.1659, 0.0565], ["Ga", 0.8347, 0.5004, 0.0564], ["Ga", 0.0002, 0.8338, 0.0554], ["Ga", 0.999, 0.333, 0.0548], ["N", 0.0, 0.5, 0.0693], ["N", 0.1667, 0.8333, 0.0693], ["N", 0.0, 0.0, 0.0693], ["N", 0.1667, 0.3333, 0.0693], ["N", 0.3333, 0.6667, 0.0693], ["N", 0.3333, 0.1667, 0.0693], ["N", 0.5, 0.5, 0.0693], ["N", 0.6667, 0.8333, 0.0693], ["N", 0.5, 0.0, 0.0693], ["N", 0.6667, 0.3333, 0.0693], ["N", 0.8333, 0.6667, 0.0693], ["N", 0.8333, 0.1667, 0.0693], ["Ga", 0.0, 0.5, 0.1112], ["Ga", 0.1667, 0.8333, 0.1112], ["Ga", 0.0, 0.0, 0.1112], ["Ga", 0.1667, 0.3333, 0.1112], ["Ga", 0.3333, 0.6667, 0.1112], ["Ga", 0.3333, 0.1667, 0.1112], ["Ga", 0.5, 0.5, 0.1112], ["Ga", 0.6667, 0.8333, 0.1112], ["Ga", 0.5, 0.0, 0.1112], ["Ga", 0.6667, 0.3333, 0.1112], ["Ga", 0.8333, 0.6667, 0.1112], ["Ga", 0.8333, 0.1667, 0.1112], ["N", 0.1667, 0.6667, 0.1249], ["N", 0.3333, 1.0, 0.1249], ["N", 0.1667, 0.1667, 0.1249], ["N", 0.3333, 0.5, 0.1249], ["N", 0.5, 0.8333, 0.1249], ["N", 0.5, 0.3333, 0.1249], ["N", 0.6667, 0.6667, 0.1249], ["N", 0.8333, 1.0, 0.1249], ["N", 0.6667, 0.1667, 0.1249], ["N", 0.8333, 0.5, 0.1249], ["N", 0.0, 0.8333, 0.1249], ["N", 1.0, 0.3333, 0.1249], ["Ga", 0.1667, 0.6667, 0.1667], ["Ga", 0.3333, 1.0, 0.1667], ["Ga", 0.1667, 0.1667, 0.1667], ["Ga", 0.3333, 0.5, 0.1667], ["Ga", 0.5, 0.8333, 0.1667], ["Ga", 0.5, 0.3333, 0.1667], ["Ga", 0.6667, 0.6667, 0.1667], ["Ga", 0.8333, 1.0, 0.1667], ["Ga", 0.6667, 0.1667, 0.1667], ["Ga", 0.8333, 0.5, 0.1667], ["Ga", 0.0, 0.8333, 0.1667], ["Ga", 1.0, 0.3333, 0.1667], ["N", 0.0, 0.5, 0.1804], ["N", 0.1667, 0.8333, 0.1804], ["N", 0.0, 0.0, 0.1804], ["N", 0.1667, 0.3333, 0.1804], ["N", 0.3333, 0.6667, 0.1804], ["N", 0.3333, 0.1667, 0.1804], ["N", 0.5, 0.5, 0.1804], ["N", 0.6667, 0.8333, 0.1804], ["N", 0.5, 0.0, 0.1804], ["N", 0.6667, 0.3333, 0.1804], ["N", 0.8333, 0.6667, 0.1804], ["N", 0.8333, 0.1667, 0.1804], ["Ga", 0.0, 0.5, 0.2223], ["Ga", 0.1667, 0.8333, 0.2223], ["Ga", 0.0, 0.0, 0.2223], ["Ga", 0.1667, 0.3333, 0.2223], ["Ga", 0.3333, 0.6667, 0.2223], ["Ga", 0.3333, 0.1667, 0.2223], ["Ga", 0.5, 0.5, 0.2223], ["Ga", 0.6667, 0.8333, 0.2223], ["Ga", 0.5, 0.0, 0.2223], ["Ga", 0.6667, 0.3333, 0.2223], ["Ga", 0.8333, 0.6667, 0.2223], ["Ga", 0.8333, 0.1667, 0.2223], ["N", 0.1667, 0.6667, 0.236], ["N", 0.3333, 1.0, 0.236], ["N", 0.1667, 0.1667, 0.236], ["N", 0.3333, 0.5, 0.236], ["N", 0.5, 0.8333, 0.236], ["N", 0.5, 0.3333, 0.236], ["N", 0.6667, 0.6667, 0.236], ["N", 0.8333, 1.0, 0.236], ["N", 0.6667, 0.1667, 0.236], ["N", 0.8333, 0.5, 0.236], ["N", 0.0, 0.8333, 0.236], ["N", 1.0, 0.3333, 0.236], ["H", 0.3333, 1.0, 0.2579], ["H", 0.1667, 0.1667, 0.2579], ["H", 0.3333, 0.5, 0.2579], ["H", 0.5, 0.8333, 0.2579], ["H", 0.6667, 0.6667, 0.2579], ["H", 0.6667, 0.1667, 0.2579], ["H", 0.8333, 0.5, 0.2579], ["H", 0.0, 0.8333, 0.2579], ["H", 1.0, 0.3333, 0.2579], ["Ge", 0.0885, 0.2599, 0.8901], ["Al", 0.319, 0.654, 0.778], ["O", 0.6345, 0.5367, 0.81], ["O", 0.0432, 0.6962, 0.7375], ["O", 0.4652, 0.8201, 0.6874], ["O", 0.7404, 0.2341, 0.7847], ["Al", 0.453, 0.8186, 0.7243], ["Al", 0.7328, 0.3946, 0.7081], ["O", 0.686, 0.6836, 0.8954], ["O", 0.762, 0.9812, 0.9213], ["O", 0.1453, 0.1553, 0.78], ["O", 0.3554, 0.9057, 0.8561], ["O", 0.8543, 0.9537, 0.7544], ["O", 0.0735, 0.805, 0.6376], ["Al", 0.6748, 0.8454, 0.8948], ["O", 0.2139, 0.3658, 0.9587], ["Al", 0.6786, 0.197, 0.6581], ["Ge", 0.332, 0.0086, 0.9406], ["O", 0.7196, 0.3431, 0.9663], ["O", 0.2298, 0.2969, 0.869], ["O", 0.1532, 0.4711, 0.8465], ["Al", 0.8035, 0.2713, 0.8845], ["Al", 0.3097, 0.1958, 0.8001], ["O", 0.5781, 0.2814, 0.727], ["O", 0.6663, 0.9354, 0.8602], ["O", 0.9652, 0.2411, 0.7588], ["O", 0.7023, 0.3423, 0.8323], ["O", 0.1653, 0.8814, 0.9604], ["O", 0.9508, 0.9357, 0.9587], ["O", 0.171, 0.6868, 0.8895], ["O", 0.2494, 0.0272, 0.8166], ["O", 0.4996, 0.7959, 0.9077], ["O", 0.8416, 0.4406, 0.7405], ["O", 0.4949, 0.4539, 0.6398], ["Al", 0.8187, 0.6973, 0.803], ["O", 0.4386, 0.5959, 0.8409], ["Al", 0.6554, 0.4749, 0.6527], ["O", 0.5337, 0.0672, 0.6354], ["O", 0.9664, 0.8348, 0.6864], ["O", 0.8623, 0.9102, 0.8794], ["Al", 0.1109, 0.9632, 0.6583], ["O", 0.234, 0.3287, 0.7366], ["Al", 0.8561, 0.028, 0.8551], ["O", 0.0544, 0.5384, 0.6404], ["Ge", 0.0197, 0.9818, 0.7658], ["O", 0.9185, 0.1951, 0.8743], ["O", 0.3084, 0.7815, 0.7978], ["O", 0.7848, 0.6437, 0.6401], ["Al", 0.3474, 0.467, 0.6522], ["O", 0.0106, 0.4936, 0.9573], ["O", 0.1953, 0.4752, 0.7843], ["O", 0.312, 0.1667, 0.9598], ["O", 0.1944, 0.3431, 0.6372], ["O", 0.0648, 0.2049, 0.6876], ["Ge", 0.1723, 0.365, 0.7049], ["O", 0.5512, 0.4256, 0.8676], ["O", 0.9014, 0.5962, 0.7944], ["Al", 0.1031, 0.8516, 0.7105], ["Al", 0.1561, 0.4818, 0.9433], ["Al", 0.9936, 0.8092, 0.9448], ["O", 0.2992, 0.6805, 0.74], ["O", 0.7209, 0.1302, 0.7313], ["Al", 0.3785, 0.0052, 0.6588], ["O", 0.4136, 0.4027, 0.9132], ["O", 0.9682, 0.7581, 0.9097], ["Ge", 0.609, 0.2221, 0.8049], ["Ge", 0.0908, 0.5246, 0.8752], ["O", 0.9863, 0.87, 0.7964], ["Al", 0.5481, 0.6373, 0.8116], ["Al", 0.1367, 0.6138, 0.7219], ["Ge", 0.9225, 0.1095, 0.6647], ["O", 0.2569, 0.9681, 0.9077], ["O", 0.5924, 0.7765, 0.9632], ["Al", 0.0732, 0.96, 0.8294], ["O", 0.8151, 0.2845, 0.9225], ["Ge", 0.3628, 0.3445, 0.947], ["O", 0.6749, 0.3404, 0.6382], ["Al", 0.5939, 0.4951, 0.9023], ["Ge", 0.8759, 0.7588, 0.8797], ["Ge", 0.4675, 0.7912, 0.9436], ["Ge", 0.6675, 0.1912, 0.9436], ["Al", 0.3424, 0.9248, 0.8177], ["O", 0.8034, 0.9994, 0.69], ["O", 0.4102, 0.6435, 0.6392], ["O", 0.311, 0.8298, 0.6415], ["O", 0.8335, 0.1729, 0.6421], ["Ge", 0.1396, 0.3172, 0.7673], ["O", 0.1093, 0.9607, 0.7387], ["O", 0.1228, 0.4272, 0.9061], ["O", 0.0702, 0.1452, 0.9171], ["O", 0.8221, 0.6543, 0.847], ["Ge", 0.8884, 0.603, 0.7582], ["O", 0.6668, 0.0704, 0.968], ["Al", 0.7716, 0.0012, 0.7263], ["O", 0.7267, 0.4757, 0.9166], ["O", 0.1377, 0.7077, 0.6914], ["Ge", 0.5513, 0.1174, 0.7204], ["O", 0.326, 0.4779, 0.6881], ["O", 0.7766, 0.6784, 0.7587], ["O", 0.9934, 0.0587, 0.8336], ["O", 0.4337, 0.9605, 0.7354], ["O", 0.636, 0.1518, 0.8771], ["O", 0.2318, 0.9674, 0.6848], ["O", 0.9128, 0.4446, 0.8738], ["O", 0.4081, 0.9071, 0.9585], ["Ge", 0.5505, 0.7724, 0.6629], ["O", 0.5085, 0.4655, 0.9653], ["Ge", 0.6729, 0.476, 0.8418], ["Al", 0.547, 0.004, 0.8576], ["O", 0.7794, 0.3028, 0.6861], ["Al", 0.6783, 0.7776, 0.7647], ["O", 0.6163, 0.8437, 0.7369], ["O", 0.0733, 0.4413, 0.7148], ["O", 0.7282, 0.5276, 0.6883], ["O", 0.3067, 0.6382, 0.9568], ["O", 0.3144, 0.3425, 0.8145], ["Al", 0.8385, 0.4842, 0.943], ["Al", 0.8315, 0.2768, 0.7539], ["Al", 0.797, 0.7103, 0.6763], ["O", 0.2809, 0.0808, 0.6387], ["O", 0.67, 0.8829, 0.6377], ["O", 0.8851, 0.649, 0.9629], ["O", 0.4879, 0.6645, 0.7787], ["O", 0.7169, 0.787, 0.8032], ["O", 0.6374, 0.7014, 0.681], ["O", 0.5241, 0.1002, 0.6832], ["O", 0.503, 0.1483, 0.9319], ["Al", 0.2067, 0.8539, 0.8791], ["O", 0.4735, 0.2327, 0.7892], ["O", 0.5292, 0.0502, 0.8203], ["Ge", 0.1447, 0.7051, 0.6541], ["Ge", 0.2904, 0.431, 0.8424], ["Ge", 0.9174, 0.0585, 0.939], ["O", 0.994, 0.0211, 0.6425], ["O", 0.0672, 0.8571, 0.859], ["O", 0.9481, 0.1741, 0.9669]]}, "definitions": "The barrier for holes is the channel's valence edge less the insulator's, and that for electrons is the insulator's conduction edge less the channel's. By our own rule, the glass's valence edge passes over one filled level for every 20 anions, which in oxides usually puts it 0.2 to 0.7 eV under the highest, and with nitrogen can put it further. Its conduction edge passes over up to as many empty levels that are spread over fewer than ten atoms.", "run_times": ["r²SCAN and HSE06 on the channel's crystal (4 atoms): 11 s on 16 vCPUs (Intel Xeon).", "melt, quench and vibrations of the glass with PET-MAD, 6 runs (116 atoms): 2,377 to 3,209 s each on 4 vCPUs (AMD EPYC).", "r²SCAN relaxation of the glass in the DFT code, 6 runs (116 atoms): 170 to 387 s each on 16 vCPUs (AMD EPYC, Intel Xeon).", "levels of the glass in the DFT code, once with HSE06 and twice with dielectric-dependent PBE0, 6 runs (116 atoms): 204 to 743 s each on 16 vCPUs (AMD EPYC, Intel Xeon).", "melt and quench of the insulator on the channel with PET-MAD, 10 runs (304 atoms): 1,402 to 1,992 s each on 16 vCPUs (AMD EPYC).", "r²SCAN relaxation of the stack in the DFT code, 10 runs (394 atoms): 361 to 663 s each on 16 vCPUs (AMD EPYC, Intel Xeon)."]}